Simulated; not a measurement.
{"formula": "LiCu3ZrS4", "space_group": "P-43m", "property": "spin–orbit splittings at the band edges", "method": {"name": "r²SCAN with spin–orbit coupling", "program": "dft", "known_error": "In our tests on 11 semiconductors with no atom heavier than tellurium, r²SCAN's split-off energies were typically 5% under the measured ones (in Carrier and Wei, arXiv:cond-mat/0403409), while its gaps are usually too narrow, and its spin splittings have had only one test against measurement (Sakano et al., arXiv:1205.3005)."}, "notes": ["The bands, and so the gap, were made self-consistent with spin–orbit coupling, with no atom moved.", "The remaining notes are on the crystal's structure and ground state.", "r²SCAN puts Cu's and Ag's filled d levels too high, so such a compound's gap is typically 0.6 to 1.1 eV too narrow, and can close."], "structure": {"cell": {"a": 5.594}, "sites": [["Li", "1a", 0, 0, 0], ["Cu", "3c", 0, 0.5, 0.5], ["Zr", "1b", 0.5, 0.5, 0.5], ["S", "4e", 0.253, 0.253, 0.253]], "relaxed_in": "r²SCAN", "starting_structure": "a calculated one from the Open Quantum Materials Database"}, "values": {"r²SCAN_gap_without_the_coupling_eV": 2.22, "r²SCAN_gap_with_the_coupling_eV": 2.16, "valence_top_at": "Γ", "conduction_bottom_at": "Γ", "valence_split_off_energy_eV": 0.06, "valence_spin_splitting_meV": 0, "valence_spin_splitting_coefficient_α_eV_Å": "under 0.05", "conduction_spin_splitting_meV": 0, "conduction_spin_splitting_coefficient_α_eV_Å": "under 0.05"}, "ground_state": {"method": "r²SCAN", "program": "dft", "energy_above_hull_meV_per_atom": 66, "magnetic_order": "none"}, "notes_on_the_results": {"notes": ["Without the coupling, the valence edge at R is a threefold level. With it, the edge there is twofold, counting spins, and a fourfold level lies 60 meV lower, which is the split-off energy. The coupling has the reverse of its sign in p orbitals, so papers often give this energy a minus sign.", "Without the coupling, the conduction edge isn't a threefold level that lies clear of the other bands, so it gets no split-off energy.", "Spins at the valence edge: the band's two branches lie within 1 meV of each other. Near Γ they have no splitting that is linear in k, or one with a coefficient under 0.05 eV Å.", "Spins at the conduction edge: the band's two branches lie within 1 meV of each other. Near Γ they have no splitting that is linear in k, or one with a coefficient under 0.05 eV Å."]}, "run_times": {"this_property": ["r²SCAN+SOC single point with band energies (9 atoms, 54 k-points, with a search for the band edges over many further k-points): 16 s on 16 vCPUs (Intel Xeon)."]}}